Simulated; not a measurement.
{"formula": "Ni8Ge2As", "space_group": "Immm", "property": "optical response and colour of a metal", "method": {"name": "r²SCAN", "program": "dft", "known_error": "In our tests on 21 metals, its reflectance near 633 nm missed the measured one by 4 percentage points in the median, but by 19 to 28 in copper, TiN and AuAl₂, and in an earlier test by 38 in VN."}, "notes": ["The spectrum is that of independent particles, without local fields or spin–orbit coupling. The free electrons' damping isn't calculated, but taken as 0.1 eV. The transitions between bands are smeared by 0.1 eV, and their lifetimes, which would smooth peaks and dips, are left out.", "A reflectance is a flat surface's at normal incidence, and the colour is that of its mirror reflection in daylight. They and ε are means over polarisations. The film is free-standing and has that mean ε, and the sunlight is AM1.5G. The sphere is far smaller than the wavelength, and a value for a range is a mean over photon energy.", "The lowest plasmon is taken as the first energy at which ε₁ rises through zero with an ε₂ under 2, or under 5 if that zero is sharp. The strongest peak of energy loss can lie far higher. Over 8 eV ε₁ often grazes zero, so the plasmon can be many eV wide, and another zero could have counted. Its energy hasn't been tested against measurement."], "values": {"unscreened_plasma_energy_of_free_electrons_eV": 3.42, "least_unscreened_plasma_energy_over_polarisations_eV": 2.76, "polarisation_of_plasmon_and_onset": "along b", "lowest_plasmon_eV": 18.39, "interband_onset_eV": null, "reflectance_percent": {"450 nm": 46, "550 nm": 54, "633 nm": 61, "650 nm": 63}, "permittivity_at_633_nm": {"ε1": -7.7, "ε2": 16}, "interband_ε2": {"0.5 eV": 83, "0.75 eV": 60, "1 eV": 44, "1.25 eV": 40, "1.5 eV": 28, "2 eV": 15, "3 eV": 9.5, "5 eV": 7.8}, "plasmonic_quality_−ε1/ε2_at_633_nm": 0.48, "colour_CIELAB": {"L*": 79, "a*": 2, "b*": 9, "C*": 9}, "sunlight_absorbed_by_an_opaque_piece_percent": 38, "daylight_through_a_10_nm_film_percent": 31, "width_of_hyperbolic_range_eV": 0.0, "absorption_of_a_small_sphere_in_water_um2_per_um3": {"400 to 700 nm": 21, "700 to 1350 nm": 4.3}, "mean_interband_ε2_from_800_to_2500_nm": 48}, "structure": {"cell": {"a": 3.666, "b": 6.464, "c": 10.764}, "sites": [["Ni", "4g", 0, 0.2949, 0], ["Ni", "4i", 0, 0, 0.1515], ["Ni", "8l", 0, 0.2342, 0.3377], ["Ge", "4j", 0.5, 0, 0.3205], ["As", "2b", 0, 0.5, 0.5]], "relaxed_in": "r²SCAN", "starting_structure": "a calculated one from the Alexandria database"}, "ground_state": {"method": "r²SCAN", "program": "dft", "energy_above_hull_meV_per_atom": 70, "magnetic_order": "none"}, "notes_on_the_results": {"notes": ["The free electrons' plasma energy is 3.42 eV (2.8 along a, 3.8 along b and 3.6 along c). The plasmon is given for light polarised along b, where the crystal conducts best. That polarisation's ε₁ first rises through zero at 3.00 eV, but with an ε₂ of 10 that is too damped to count as a plasmon. The lowest zero that is sharp, or has little loss, is the plasmon at 18.39 eV.", "For light polarised along b, the ε₂ of the transitions between bands is already over 1 at 0.3 eV, the lowest energy that is looked at, so no onset is given. A clear window, in which it stays under 1 just above the plasmon, is looked for only where the plasmon lies under 5 eV.", "At 633 nm, depending on the polarisation, it reflects 60% along a, 61% along b and 63% along c, a contrast of 2 points by the unrounded values.", "The absorption of a small sphere of it in water has no strong, clear peak between 0.5 and 5 eV, but rises to 50 μm² per μm³ by 5 eV. The sphere's plasmon needs ε₁ near −3.5 and a small ε₂.", "From 6.73 eV to 7.72 eV, ε₁ is negative for one polarisation and positive for another, and that is the widest of several such stretches. But to count as hyperbolic it has to be larger in size than ε₂ in both, and no such range is 0.05 eV wide. Within that stretch it comes nearest at 7.26 eV, where ε is 0.35 + 6.3i along a, 0.94 + 6.3i along b and −0.84 + 5.7i along c."]}, "run_times": {"this_property": ["r²SCAN single point with independent-particle optics (11 atoms, 480 k-points, 240-point k-mesh for the optics, 177 bands, k·p interpolation between the k-points): 2.0 min on 4 vCPUs (Intel Xeon)."]}}